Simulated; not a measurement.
{"formula": "IrPd2Al8", "space_group": "C2/m", "property": "plasma frequency and Fermi velocity", "method": {"name": "r²SCAN", "program": "The DFT code and BoltzTraP2 26.3.1", "known_error": "In our tests on 28 metals, its plasma frequencies missed the measured ones by 13% in the median and were mostly too high, most of all in the magnets Fe and FeSn, at 1.7 and 2.6 times the measured."}, "notes": ["BoltzTraP2 interpolated the bands from 2482 irreducible k-points. The sums over the Fermi surface are at 300 K, without spin–orbit coupling. The plasma frequency is Drude's, unscreened. All electrons are taken to have one mean free path λ, which isn't calculated. Correlations that make electrons heavier are left out."], "structure": {"cell": {"a": 17.002, "b": 4.31, "c": 4.963, "beta": 107.09}, "sites": [["Ir", "2a", 0, 0, 0], ["Pd", "4i", 0.3157, 0, 0.4063], ["Al", "4i", 0.0834, 0, 0.6642], ["Al", "4i", 0.152, 0, 0.2481], ["Al", "4i", 0.2549, 0, 0.8436], ["Al", "4i", 0.4655, 0, 0.7234]], "relaxed_in": "r²SCAN", "starting_structure": "a calculated one from the Alexandria database"}, "values": {"plasma_frequency_eV": 4.51, "rms_fermi_velocity_1e5_m_per_s": 7.41, "resistivity_times_mean_free_path_1e-16_ohm_m2": 19.1, "lowest_plasma_frequency_eV": 3.78, "highest_plasma_frequency_eV": 5.52, "resistivity_times_mean_free_path_along_best_axis_1e-16_ohm_m2": 13.3, "resistivity_times_mean_free_path_along_worst_axis_1e-16_ohm_m2": 26.3}, "ground_state": {"method": "r²SCAN", "program": "dft", "energy_above_hull_meV_per_atom": 69, "magnetic_order": "none"}, "notes_on_the_results": {"notes": ["The plasma frequency is 5.52 eV along b, 4.03 at 13° from the normal to the bc plane and 3.78 at 13° from c, with a root mean square of 4.51. On their own k-mesh, these sums have 0.22 states per eV and atom at the Fermi level.", "The resistivity times λ is 13.3 × 10⁻¹⁶ Ω m² along b, 22.9 at 9° from the normal to the bc plane and 26.3 at 9° from c, with a harmonic mean of 19.1."]}, "run_times": {"this_property": ["r²SCAN single point with band energies, 8 runs (11 atoms, 243 k-points): from 8 s (bands at 137 k-points) to 19 s (bands at 1,241 k-points) on 16 vCPUs, summing to 1.8 min.", "BoltzTraP2, band interpolation and Boltzmann transport, 4 runs (11 atoms, 5 bands): from 5 s (137 irreducible k-points) to 32 s (2,482 irreducible k-points) on 4 vCPUs (Intel Xeon), summing to 51 s.", "Together these used 32 vCPU-minutes."]}}